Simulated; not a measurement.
{"formula": "GdRh4B4", "space_group": "P4_2/nmc", "property": "Bader charges", "method": {"name": "r²SCAN, with Bader's analysis of the density", "program": "our DFT code", "known_error": "In our tests on over 100 crystals, our DFT code's and VASP's mean charges of an element differed by 0.01 e in the median, and by about 0.3 e at most, in perchlorates, where our DFT code's match a calculation with all the electrons."}, "notes": ["A Bader charge is not an oxidation state: in a salt it's usually smaller, and in an alloy it also counts how the atoms share the space.", "Our own script averages the atoms' charges, and gives any maximum of the density on a bond between two like atoms of a non-metal or metalloid to those atoms.", "Electrons between the atoms, as in an electride, count as an atom's unless the density has a maximum there.", "The remaining notes are on the crystal's structure and ground state.", "A real form can lie above another if it is made at high pressure or temperature. DFT can also misrank two forms, as r²SCAN puts rutile above anatase, and hcp Co above bcc.", "r²SCAN can choose the wrong magnetic order in a metal."], "caution": "The crystal's structure or ground state is in some doubt; see the notes after the results.", "structure": {"origin_choice": 2, "cell": {"a": 5.318, "c": 7.442}, "sites": [["Gd", "2a", 0.75, 0.25, 0.75], ["Rh", "8g", 0.25, 0.5016, 0.6053], ["B", "8g", 0.25, 0.0803, 0.9008]], "relaxed_in": "r²SCAN", "starting_structure": "a calculated one from the Materials Project"}, "values": {"mean_charges_e": {"Gd": 1.72, "Rh": -0.31, "B": -0.12}, "mean_basin_volumes_Å3": {"Gd": 14.9, "Rh": 14.8, "B": 7.8}}, "ground_state": {"method": "r²SCAN", "program": "our DFT code", "energy_above_hull_meV_per_atom": 25, "magnetic_order": "antiferromagnetic", "kind_of_order_is_decided_in_this_method": false}, "notes_on_the_results": {"notes": ["The remaining notes are on the crystal's structure and ground state.", "Another structure of this formula, one built by analogy with a form of GdIr₄B₄, in space group P4_2/n, lies 23 meV per atom below the crystal.", "The magnetic order is undecided, since the lowest states are too close to rank with confidence."]}, "run_times": {"this_property": ["Our DFT code, r²SCAN single point with Bader charges (18 atoms, 512 k-points, spin-polarised): 2.3 min on 16 vCPUs (AMD EPYC)."]}}